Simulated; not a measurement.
{"formula": "AlVF5", "space_group": "Immm", "property": "band gap", "method": {"name": "HSE06, without phonons or spin–orbit coupling", "program": "dft", "known_error": "In our tests on 44 magnetic insulators of 3d metals, HSE06 missed the measured gap, mostly an edge of absorption, by 0.7 eV on average, and was usually too wide."}, "notes": ["The least direct gap is taken within one spin.", "Excitations within a partly filled d shell can absorb light far below this gap.", "Coordinates of k are in the reciprocal axes of the conventional cell.", "The remaining notes are on the crystal's structure and ground state.", "r²SCAN+U can choose the wrong magnetic order, or give one to a crystal that really has none."], "caution": "The crystal's structure or ground state is in some doubt; see the notes after the results.", "structure": {"cell": {"a": 3.542, "b": 6.204, "c": 7.599}, "sites": [["Al", "2a", 0, 0, 0], ["V", "2c", 0.5, 0.5, 0], ["F", "2b", 0, 0.5, 0.5], ["F", "4g", 0, 0.2962, 0], ["F", "4i", 0, 0, 0.2329]], "relaxed_in": "r²SCAN+U (U = 1 eV on V)", "starting_structure": "a calculated one from the Alexandria database"}, "values": {"band_gap_eV": 4.38, "gap_type": "indirect", "valence_top_at": "zone-boundary point k = (0, 0, 1)", "conduction_bottom_at": "Γ", "least_direct_gap_eV": 4.45, "least_direct_gap_at": "Γ", "sizes_of_the_largest_moments_within_atomic_spheres_μB": {"V": 2.26}}, "ground_state": {"method": "r²SCAN+U", "program": "dft", "energy_above_hull_meV_per_atom": 34, "band_gap_eV": 3.19, "magnetic_order": "ferromagnetic", "kind_of_order_is_decided_in_this_method": false}, "notes_on_the_results": {"notes": ["Both edges belong to the majority spin.", "The remaining notes are on the crystal's structure and ground state.", "The magnetic order is undecided, since the lowest states are too close to rank with confidence."]}, "run_times": {"this_property": ["HSE06 single point with band energies (7 atoms, 81 k-points, bands at 6 k-points, spin-polarised): 21 s on 16 vCPUs (AMD EPYC)."]}}